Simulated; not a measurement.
{"formula": "Ca5MgSe6", "space_group": "C2/m", "property": "lattice thermal conductivity", "of": {"temperature_K": 300}, "method": {"name": "the phonons' Boltzmann equation with three-phonon, four-phonon and isotope scattering, and wave-like tunnelling between branches, on forces from r²SCAN+rVV10", "program": "The DFT code, phono3py 4.13 and FourPhonon 1.3, with our own scripts for the force constants", "known_error": "In our test of r²SCAN near 300 K on 44 crystals that are bonded in three dimensions, it lay typically 13% above single crystals' measured values and 50% above polycrystals', and one in ten was off by a factor of 2."}, "notes": ["Ca and Mg are ordered here on sites with like surroundings, over which a real sample may mix them at random. The conductivity is the ordered model's. Scattering by disorder is left out, so the disordered alloy's may be several times lower, above all where it mixes unlike masses.", "The conductivity is a mean over directions, for the perfect lattice as it is at 0 K, whether or not that survives to this temperature.", "The force constants were fitted to the forces in 118 randomly displaced supercells, with Born charges found by perturbation theory with r²SCAN.", "The strongest bonds set the cubic forces' share, which says little of a loosely held atom.", "The carriers' medians are weighted by the heat that each mode carries, and that of the free path needn't be the product of the other two. These medians follow whichever modes still carry the heat, so more scattering can raise them.", "Branches are counted from the lowest at each wavevector.", "The phonons' mesh has 810 wavevectors, and a listed mode's share of the heat is that of all its equivalent wavevectors together. The modes nearest Γ also stand for the longer waves that the mesh misses, so their shares, and those of the lowest frequencies, depend on the mesh.", "Tunnelling between branches is in the conductivity, and is left out of the shares of the heat and of the medians.", "This cell is nearly made up of copies of a smaller one, whose branches it folds together, so tunnelling's share isn't settled. In our test, on structures that a learned potential relaxed and with its forces, practically pure MgO, Si and AlN in cells of 16 to 64 atoms got 11 to 25% less conductivity than in their own cells, and up to 22% of it counted as tunnelling, against under 1%.", "An element's sites are numbered in the order in which the structure lists them.", "Wavevectors q are in the reciprocal axes of the conventional cell. After ≡ comes the shortest equivalent one.", "The remaining notes are on the crystal's structure and ground state.", "The gap in r²SCAN+rVV10 is typically 20 to 30% too narrow, by our tests."], "values": {"conductivity_W_per_m_K": 6.5, "conductivity_by_axis_W_per_m_K": {"a": 6.8, "b": 6.4, "c": 6.8}, "principal_conductivities_W_per_m_K": [6.0, 6.4, 7.2], "isotopically_pure_conductivity_W_per_m_K": 6.8, "conductivity_in_100_nm_grains_W_per_m_K": 4.1, "conductivity_by_axis_within_one_100_nm_grain_W_per_m_K": {"a": 4.3, "b": 3.8, "c": 4.3}, "frequency_below_which_heat_is_carried_in_100_nm_grains_cm-1": {"50%": 83, "90%": 140}, "percent_of_heat_by_the_lowest_three_branches_in_100_nm_grains": 52, "lattice_thermal_diffusivity_mm2_per_s": 4.1, "isochoric_heat_capacity_MJ_per_m3_K": 1.58, "heat_carriers": {"median_free_path_nm": 39, "median_speed_km_per_s": 2.6, "median_lifetime_ps": 14, "percent_of_heat_capacity_that_carries_half_the_heat": 1.5}, "frequency_below_which_heat_is_carried_cm-1": {"50%": 60, "90%": 127}, "percent_of_heat_by_frequency_cm-1": {"0 to 20": 13, "20 to 40": 20, "40 to 60": 18, "60 to 80": 14, "80 to 100": 11, "100 to 120": 11, "120 to 140": 8, "140 to 160": 1, "over 160": 5}, "percent_of_heat_by_branch": {"1": 38, "2": 14, "3": 16, "4": 2, "5": 3, "6": 3, "7 to 36": 24}, "modes_that_carry_the_most_heat": [{"branch": 1, "at": "q = (0, 1/5, 0)", "equivalent_wavevectors": 2, "frequency_cm-1": 15, "speed_km_per_s": 2.8, "lifetime_ps": 640, "percent_of_heat": 5.2}, {"branch": 2, "at": "q = (1/9, 0, −1/9)", "equivalent_wavevectors": 2, "frequency_cm-1": 18, "speed_km_per_s": 2.7, "lifetime_ps": 450, "percent_of_heat": 3.4}, {"branch": 1, "at": "q = (1/9, 0, −1/9)", "equivalent_wavevectors": 2, "frequency_cm-1": 18, "speed_km_per_s": 2.7, "lifetime_ps": 440, "percent_of_heat": 3.3}, {"branch": 1, "at": "q = (1/9, 1/5, 0)", "equivalent_wavevectors": 4, "frequency_cm-1": 22, "speed_km_per_s": 2.8, "lifetime_ps": 170, "percent_of_heat": 2.3}, {"branch": 1, "at": "q = (0, 1/5, 1/9)", "equivalent_wavevectors": 4, "frequency_cm-1": 21, "speed_km_per_s": 2.8, "lifetime_ps": 160, "percent_of_heat": 2.1}, {"branch": 3, "at": "q = (0, 0, 1/9)", "equivalent_wavevectors": 2, "frequency_cm-1": 27, "speed_km_per_s": 4.9, "lifetime_ps": 70, "percent_of_heat": 1.7}, {"branch": 3, "at": "q = (1/9, 0, 0)", "equivalent_wavevectors": 2, "frequency_cm-1": 27, "speed_km_per_s": 4.9, "lifetime_ps": 70, "percent_of_heat": 1.7}, {"branch": 1, "at": "q = (1/9, 1/5, 1/9)", "equivalent_wavevectors": 4, "frequency_cm-1": 29, "speed_km_per_s": 2.6, "lifetime_ps": 140, "percent_of_heat": 1.4}], "heat_capacity_weighted_anharmonic_linewidth_percent_of_frequency": 1.8, "cubic_forces_at_classical_thermal_displacements_percent_of_harmonic": 18, "four_phonon_percent_of_heat_carrying_phonons_scattering": 12, "tunnelling_percent_of_conductivity": null}, "structure": {"cell": {"a": 7.151, "b": 12.388, "c": 7.148, "beta": 109.49}, "sites": [["Ca", "2a", 0, 0, 0], ["Ca", "4g", 0, 0.3319, 0], ["Ca", "4h", 0, 0.1663, 0.5], ["Mg", "2d", 0, 0.5, 0.5], ["Se", "4i", 0.2591, 0, 0.7428], ["Se", "8j", 0.2426, 0.3386, 0.7437]], "relaxed_in": "r²SCAN+rVV10", "starting_structure": "a calculated one from the Alexandria database"}, "ground_state": {"method": "r²SCAN+rVV10", "program": "dft", "energy_above_hull_meV_per_atom": 19, "magnetic_order": "none"}, "notes_on_the_results": {"notes": ["The direction of the lowest principal value lies 33° from the normal to a and b.", "The conductivity would be 17% higher without four-phonon scattering, and unchanged in the relaxation-time approximation.", "Our own correction for the longest sound waves, which phono3py's mesh samples poorly, gives 10% of the conductivity.", "The grains' walls are taken to scatter every phonon. The conductivity in grains includes 0.40 W/(m K) of tunnelling, which was calculated again with the walls' scattering added to the modes' widths. The values by axis within one grain include tunnelling.", "Tunnelling isn't calculated again for the mean values without four-phonon scattering and with one isotope of each element, but is held at 0.39 W/(m K).", "By the fitted force constants, the lowest optical mode at Γ is 98 cm⁻¹, with 95% of its kinetic energy on Se (95% on Se2); and the lowest mode of the waves that double the cell, at the zone-boundary point q = (1, 0, 0) ≡ (0, 1, 0), is 70 cm⁻¹, with 66% of its kinetic energy on Se (66% on Se2) and 34% on Ca (17% on Ca3 and 16% on Ca2). A mode can be low because its atoms are heavy, so these shares needn't show which atom is held most loosely.", "A separate calculation of its harmonic spectrum, by frozen waves, found no imaginary mode at its own wavevectors."]}, "run_times": {"this_property": ["Drawing of randomly displaced supercells: 2 s on 4 vCPUs (AMD EPYC).", "r²SCAN+rVV10 single point, 122 runs: from 9 s (36 atoms, 6 k-points) to 32 s (60 atoms, 12 k-points) on 16 vCPUs (AMD EPYC), summing to 34 min.", "r²SCAN DFPT permittivity and Born charges with their ground state (12 atoms, 36 k-points, further k-points of its own for the field's response): 35 s on 16 vCPUs (AMD EPYC).", "phono3py and FourPhonon, phonon Boltzmann transport with three-phonon scattering and randomly sampled four-phonon processes, after a fit of force constants to given forces (12 atoms, 810 three-phonon q-points): 7.7 min on 16 vCPUs (AMD EPYC).", "Together these used 11 vCPU-hours."]}}